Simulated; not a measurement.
{"formula": "Ga2S3", "space_group": "Cc", "property": "piezoelectric response", "method": {"name": "r²SCAN, from the Berry phases and stresses of strained cells, the Born charges and the vibrations at Γ, at 0 K", "program": "dft", "known_error": "In our tests of r²SCAN on three crystals like wurtzite, d₃₃ was 2 to 20% from the measured one, and a soft crystal's coefficients, or those whose electrons' and atoms' parts largely cancel, can be much further off."}, "notes": ["The coefficients are the independent ones of one domain, in Voigt's notation, with x along a and y in the plane of a and b. e is for a held strain, and d for a free crystal.", "The remaining notes are on the crystal's structure and ground state.", "The gap in r²SCAN is typically 20 to 30% too narrow, by our tests."], "structure": {"cell": {"a": 11.254, "b": 6.458, "c": 7.059, "beta": 121.07}, "sites": [["Ga", "4a", 0, 0.0664, 0], ["Ga", "4a", 0.1591, 0.4023, 0.4903], ["S", "4a", 0.0303, 0.4128, 0.1076], ["S", "4a", 0.2021, 0.0893, 0.6343], ["S", "4a", 0.3631, 0.413, 0.117]], "relaxed_in": "r²SCAN", "starting_structure": "a measured one from the Crystallography Open Database"}, "values": {"largest_longitudinal_e_C_per_m2": 0.17, "largest_longitudinal_d_pC_per_N": 3.2, "largest_shear_d_pC_per_N": 7.0, "size_of_hydrostatic_d_pC_per_N": 3.7, "largest_longitudinal_g_mV_m_per_N": 43.2, "largest_thickness_coupling_k2_percent": 0.5, "largest_shear_thickness_coupling_k2_percent": 1.5, "largest_clamped_film_e31f_C_per_m2": 0.24, "largest_harvesting_figure_GPa": 0.6, "e_C_per_m2": {"e11": 0.16, "e12": 0.07, "e13": -0.09, "e15": 0.09, "e24": 0.13, "e26": 0.02, "e31": -0.11, "e32": -0.16, "e33": 0.1, "e35": -0.09}, "d_pC_per_N": {"d11": 3.0, "d12": 0.5, "d13": -1.1, "d15": 3.7, "d24": 4.7, "d26": 1.3, "d31": -1.6, "d32": -2.5, "d33": 1.4, "d35": -3.4}, "elastic_constants_GPa": {"C11": 59.6, "C12": 19.4, "C13": 16.8, "C22": 64.3, "C23": 21.9, "C33": 113, "C44": 27.2, "C55": 26.3, "C66": 23.4, "C15": -4.6, "C25": -0.4, "C35": -6.5, "C46": -2.1}}, "ground_state": {"method": "r²SCAN", "program": "dft", "energy_above_hull_meV_per_atom": 0, "magnetic_order": "none"}, "notes_on_the_results": {"notes": ["The longitudinal e is largest in size along (x, y, z) = (−0.40, 0.00, 0.92), at +0.17 C/m². Of that, +0.33 comes from the electrons with the atoms held, and −0.16 from the atoms' shifts, to which the vibration at 304 cm⁻¹ (72% S and 28% Ga, by kinetic energy) gives −0.48.", "A plate's most nearly longitudinal thickness vibration has a coupling k² of up to 0.5%, with the plate's normal along (x, y, z) = (0.99, 0.00, 0.16). Along it, the static permittivity with the cell held is 8.1, and the stiffness against stretching is 57 GPa. A shear thickness vibration's k² is up to 1.5%, with the normal along (x, y, z) = (−0.94, 0.00, 0.35).", "In a film that its substrate holds in the plane, the transverse coefficient e₃₁,f, which is the charge on its faces for a stretch in the plane, is up to 0.24 C/m² in size, with the film's normal along c, which is (x, y, z) = (−0.52, 0.00, 0.86). The harvesting figure e₃₁,f²/ε is up to 0.6 GPa, with the normal along c, which is (x, y, z) = (−0.52, 0.00, 0.86), where the film's relative permittivity is 11.7.", "In size, the largest longitudinal d is 3.2 pC/N, along (x, y, z) = (0.99, 0.00, 0.11). The largest voltage coefficient g of a plate with electrodes on its faces, which is d over the free crystal's permittivity, both along its normal, is 43.2 mV m/N, along (x, y, z) = (0.99, 0.00, 0.17). The largest shear coefficient of any cut is 7.0 pC/N in size, with the field along (x, y, z) = (−0.89, 0.00, 0.45), and the shear in a plane that contains the field. The hydrostatic coefficient, which is the polarisation that an equal pressure on all sides gives, is 3.7 pC/N in size."]}, "run_times": {"this_property": ["r²SCAN DFPT Γ-point phonons, permittivity and Born charges with their ground state (10 atoms, 72 k-points, 192-point k-mesh for the field's response in a reduced basis): 3.8 min on 16 vCPUs (AMD EPYC).", "r²SCAN single point with Berry-phase polarisation, 9 runs (10 atoms, 4×4×4 k-mesh): 23 to 33 s each on 4 vCPUs (AMD EPYC), summing to 4.0 min.", "Together these used 77 vCPU-minutes."]}}